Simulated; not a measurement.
{"property": "energy of a planar fault", "host": "Pd", "host_structure": "fcc", "fault": "extrinsic stacking fault on (1 1 1)", "series": ["The extrinsic stacking fault on (1 1 1) in fcc crystals", "Planar faults in fcc Pd"], "definition": "The energy is the excess over the perfect crystal, for each unit of the fault's area.", "method": "r²SCAN, with plane waves and PAW, in a periodic cell of 13 atoms with no vacuum, and one fault in its 29 Å. The stacking defines the structure, so none was searched for. The atoms and the cell relaxed along the normal, keeping the threefold symmetry. The plane waves faded out smoothly about a cutoff of 390 eV, with Gaussian smearing of 0.2 eV, and energies are taken to zero width. It was relaxed on 22×22×2 k-points, and its energy is on 40×40×4. r²SCAN gives the perfect crystal a moment of up to 0.39 μB an atom, though it isn't a magnet, so every run was without spin. PBEsol, RPBE and LDA repeated it as single points on r²SCAN's structures, at 360, 360 and 360 eV. The structures were scaled by 0.992 for PBEsol, 1.018 for RPBE and 0.982 for LDA, which brings the pure host to that functional's own volume. There is no spin–orbit coupling, and no vibration or temperature. Neighbours are listed out to 3.37 Å, or to 1.22 times the nearest one's distance if that is more.", "known_errors": "Against measured intrinsic faults in eight fcc metals, three of them from compilations, the median error was 7% (11 mJ/m²) in r²SCAN, 9% in PBEsol and 21% in RPBE. Other stackings weren't checked, nor any hcp metal but Co. Cells half as long again moved 14 faults' energies by 1.2 mJ/m² (0.5%) on average, and at most by 9 (2.5%). A metal's expansion is an estimate, corrected by the finer mesh's stress and a guessed stiffness, and can differ by 0.05 Å from its relaxed structure's.", "fault_energy_mJ_per_m2": {"r2SCAN": 158, "PBEsol": 163, "RPBE": 126, "LDA": 177}, "agreement": "The methods agree on the sign. They span 51, or 33% of their mean size.", "at_the_fault_r2SCAN": {"energy_for_each_cell_of_the_plane_meV": 65.1, "area_of_that_cell_ang2": 6.62, "on_the_coarser_mesh_mJ_per_m2": 156, "expansion_along_the_normal_ang": 0.04, "before_relaxing_mJ_per_m2": 161, "layers_by_cubic_or_hexagonal_stacking": "ccccchchccccc", "nearest_inequivalent_atoms": [{"element": "Pd", "height_ang": -4.54, "stacking": "cubic", "neighbours_ang": "9 Pd at 2.764, 3 Pd at 2.774", "bader_charge_e": 0.0}, {"element": "Pd", "height_ang": -2.27, "stacking": "hexagonal", "neighbours_ang": "6 Pd at 2.765, 6 Pd at 2.774", "bader_charge_e": 0.0}, {"element": "Pd", "height_ang": 0.0, "stacking": "cubic", "neighbours_ang": "6 Pd at 2.765, 6 Pd at 2.774", "bader_charge_e": 0.0}]}, "perfect_crystal_r2SCAN": {"space_group": "Fm-3m (225)", "unstrained_cell_to_which_the_indices_refer": {"a_ang": 3.91, "b_ang": 3.91, "c_ang": 3.91, "alpha": 90.0, "beta": 90.0, "gamma": 90.0}, "bulk_modulus_at_fixed_shape_and_sites_GPa": 184, "atoms": [{"element": "Pd", "neighbours_ang": "12 Pd at 2.765", "bader_charge_e": 0.0}]}, "structure_r2SCAN": {"space_group": "P-3m1 (164)", "cell_ang": [[2.765, 0.0, 0.0], [1.382, 2.394, 0.0], [0.0, 0.0, 29.386]], "atoms_ang": ["Pd 0.000 0.000 -0.020", "Pd 2.765 1.596 2.237", "Pd 1.382 0.798 4.494", "Pd 0.000 0.000 6.751", "Pd 2.765 1.596 9.007", "Pd 1.382 0.798 11.276", "Pd 2.765 1.596 13.544", "Pd 0.000 0.000 15.812", "Pd 2.765 1.596 18.081", "Pd 1.382 0.798 20.336", "Pd 0.000 0.000 22.594", "Pd 2.765 1.596 24.851", "Pd 1.382 0.798 27.108"]}, "run_times": ["r²SCAN relaxation of the perfect crystal, in the DFT code (1 atoms): 13 s on 8 vCPUs (AMD EPYC).", "r²SCAN relaxation of a fault, with single points of it and of the perfect crystal, in the DFT code (13 atoms): 207 s on 16 vCPUs (Intel Xeon).", "PBEsol search for the perfect crystal's volume, in the DFT code (1 atoms): 3 s on 8 vCPUs (AMD EPYC).", "PBEsol single points on r²SCAN's structures, in the DFT code (13 atoms): 132 s on 16 vCPUs (Intel Xeon).", "RPBE search for the perfect crystal's volume, in the DFT code (1 atoms): 6 s on 8 vCPUs (AMD EPYC).", "RPBE single points on r²SCAN's structures, in the DFT code (13 atoms): 117 s on 16 vCPUs (Intel Xeon).", "LDA search for the perfect crystal's volume, in the DFT code (1 atoms): 5 s on 8 vCPUs (AMD EPYC).", "LDA single points on r²SCAN's structures, in the DFT code (13 atoms): 112 s on 16 vCPUs (Intel Xeon)."]}